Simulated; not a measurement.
{"formula": "Zr8Co3Au", "space_group": "C222", "property": "orbital make-up of the electronic states", "method": {"name": "r²SCAN, with Löwdin's projections of the states", "program": "our DFT code", "known_error": "In our tests on 61 crystals, our DFT code and VASP agreed within 0.05 eV on a centre and 1 point on a share nine times in ten, but another choice of orbitals often changes a share by 10 to 60% of itself, and typically moves a centre by 0.1 eV, or by 0.3 for an early metal's d and 0.7 for a metal's p."}, "notes": ["Our DFT code projects the states on free atoms' orbitals, made orthogonal by Löwdin's method, and our own script averages over energy, so counts and shares are approximate.", "A shell's centre is the mean energy of the middle 80% of its filled states, over all its element's atoms, and its marks are the means around their 10% and 90% points. Its count includes its share of the bonds, so a formally empty shell has one too.", "Energies are from the Fermi level, and states are counted down to −12 eV, or −17 for Zr 4d. A shell may have gaps between its marks, so its centre is a mean and needn't be a level. Weight in a distant band can pull a mark far out, and the centre too.", "Densities of states are of both spins, and are converged to about 5%, except beside narrow peaks and in dips. Those at the Fermi level are averaged over about 0.1 eV, so beside a steep edge they take in its tail.", "The rest of the states lies in shells that aren't named, such as most elements' outer s, or in no orbital, as between the atoms. Most metals' empty p shells aren't projected on, so their neighbours' counts and shares take in part of that weight.", "These states are calculated without spin–orbit coupling, which would split Au 5d.", "The remaining notes are on the crystal's structure and ground state.", "r²SCAN puts the magnetic metals Cr, Fe and Co too low in energy beside many of their compounds, so one that has been made can seem unstable, most of all where that element is among its competing phases.", "r²SCAN can give a metal moments that are too large, or that the real one lacks, and can choose the wrong order."], "caution": "The crystal's structure or ground state is in some doubt; see the notes after the results.", "structure": {"cell": {"a": 5.492, "b": 9.151, "c": 9.171}, "sites": [["Zr", "4k", 0.25, 0.25, 0.591], ["Zr", "4k", 0.25, 0.25, 0.9214], ["Zr", "8l", 0.2445, 0.4188, 0.2353], ["Co", "2a", 0, 0, 0], ["Co", "2b", 0, 0.5, 0], ["Co", "2c", 0.5, 0, 0.5], ["Au", "2d", 0, 0, 0.5]], "relaxed_in": "r²SCAN", "starting_structure": "a calculated one, made by putting other elements into a structure from the Materials Project or the Crystallography Open Database and relaxing it with the learned potential PET-OMat"}, "values": {"filled_shells": {"Zr 4d": {"electrons_per_atom": 3.1, "centre_eV": -1.57, "lower_mark_eV": -3.8, "upper_mark_eV": -0.3}, "Co 3d": {"electrons_per_atom": 7.9, "centre_eV": -1.98, "lower_mark_eV": -3.0, "upper_mark_eV": -0.9}, "Au 5d": {"electrons_per_atom": 9.4, "centre_eV": -5.95, "lower_mark_eV": -6.2, "upper_mark_eV": -5.0}}, "states_at_the_fermi_level_per_eV_per_atom": 1.13, "mean_states_per_eV_per_atom_in_ranges_from_the_fermi_level": {"−1.5 to 0 eV": 1.27, "−0.3 to 0 eV": 1.11, "0 to 0.3 eV": 0.99, "0 to 1.5 eV": 1.05}, "shares_at_the_fermi_level_percent": {"Zr 4d": 67, "Co 3d": 18, "Au 5d": 1, "the rest": 14}, "states_at_the_fermi_level_per_eV_per_atom_of_its_element": {"Zr 4d": 1.14, "Co 3d": 0.8, "Au 5d": 0.096}}, "ground_state": {"method": "r²SCAN", "program": "our DFT code", "energy_above_hull_meV_per_atom": 74, "magnetic_order": "ferrimagnetic", "kind_of_order_is_decided_in_this_method": false}, "notes_on_the_results": {"notes": ["Within 1.5 eV of the Fermi level the density of states, per eV and atom and averaged over about 0.1 eV, is highest (1.48) at −1.35 eV. Within 1.5 eV of the Fermi level it is lowest (0.89) at +1.40 eV.", "The remaining notes are on the crystal's structure and ground state.", "The magnetic order is undecided, since the lowest states are too close to rank with confidence."]}, "run_times": {"this_property": ["Our DFT code, r²SCAN single point with density of states (12 atoms, 256 k-points, 1,372-point k-mesh for the density of states, spin-polarised): 3.8 min on 16 vCPUs (AMD EPYC)."]}}